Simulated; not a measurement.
{"formula": "Cr4SnS8", "space_group": "F-43m", "property": "band gap", "method": {"name": "HSE06, without phonons or spin–orbit coupling, but for the values that name the coupling", "program": "dft", "known_error": "In our tests on 44 magnetic insulators of 3d metals, HSE06 missed the measured gap, mostly an edge of absorption, by 0.7 eV on average, and was usually too wide."}, "notes": ["Whether the gap is direct is judged in the zone of the magnetic cell, which is twice as large as the crystal's primitive cell and folds its bands.", "HSE06 can open a false gap in a magnetic chalcogenide, pnictide or intermetallic compound of V, Cr, Fe, Co or Ni that is really a metal, or make a real gap far too wide: in one of our tests three times the measured one.", "That is with the moments along c, and is only an estimate, since a magnet's band edges may be other states in the two methods.", "The remaining notes are on the crystal's structure and ground state.", "r²SCAN can choose the wrong magnetic order, or give one to a crystal that really has none."], "caution": "The crystal's structure or ground state is in some doubt; see the notes after the results.", "values": {"band_gap_eV": 0.9, "gap_type": "direct", "least_direct_gap_eV": 0.9, "band_gap_with_spin_orbit_eV": 0.9}, "structure": {"cell": {"a": 10.074}, "sites": [["Cr", "16e", 0.3849, 0.3849, 0.3849], ["Sn", "4a", 0, 0, 0], ["S", "16e", 0.1388, 0.1388, 0.1388], ["S", "16e", 0.6169, 0.6169, 0.6169]], "relaxed_in": "r²SCAN", "starting_structure": "a calculated one from the Alexandria database"}, "ground_state": {"method": "r²SCAN", "program": "dft", "energy_above_hull_meV_per_atom": 16, "band_gap_eV": 0.34, "band_gap_with_spin_orbit_eV": 0.34, "magnetic_order": "antiferromagnetic"}, "notes_on_the_results": {"notes": ["Spin–orbit coupling doesn't change the gap in r²SCAN on this structure, and so is taken not to change HSE06's.", "The remaining notes are on the crystal's structure and ground state.", "In its magnetic order, a distortion strains the crystal by up to 0.7% and shifts atoms by up to 0.06 Å, which is averaged out in the structure that is given."]}, "run_times": {"this_property": ["HSE06 single point with band energies (26 atoms, 16 k-points, bands at 3 k-points, spin-polarised): 75 s on 16 vCPUs (AMD EPYC).", "HSE06 single point with band energies (26 atoms, 16 k-points, bands at 3 k-points, spin-polarised): 44 s on 32 vCPUs (AMD EPYC).", "PBEsol+U single point, 6 runs (26 atoms, 4 k-points, spin-polarised): 6 to 10 s each on 4 vCPUs (AMD EPYC), summing to 53 s.", "PBEsol+U search for the lowest filling of the orbitals (26 atoms, 4 k-points, spin-polarised, light settings): 11 s on 4 vCPUs (AMD EPYC).", "Together these used 48 vCPU-minutes."]}}